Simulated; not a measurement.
{"property": "XPS core-level shifts at a defect", "host": "zinc-blende ZnSe", "formula": "ZnSe", "space_group": "F-43m", "defect": "Se on a site of Zn", "symbol": "Se_Zn(0)", "charge": 0, "series": ["Core-level shifts of the host's atoms around native defects in zinc-blende ZnSe"], "method": "Every value is calculated by DFT, and not measured, in the plane-wave PAW program VASP 6.6.1. The cell has 216 sites, on a lattice from r²SCAN in our DFT code, with one mean-value k-point, a cutoff of 320 eV, a finer grid for the density than usual and the PAW files Se_GW and Zn. The start is the lowest state of this charge in an earlier search of many sites, shapes and spins, in r²SCAN and HSE06. Its relaxation is in the meta-GGA r²SCAN, as a closed shell. That state's bonds, charges and core levels are used to choose at most three atoms, within 5.5 Å of the defect. On that structure, r²SCAN, the screened hybrid HSE06 and the GGA PBEsol give each one's binding energy as the difference of two total energies (ΔSCF), without and with a whole core hole. Its electron leaves the cell, the valence electrons relax, and the atoms and the other core electrons are held. The hole has no spin, and there is no spin–orbit coupling. Such an energy holds a constant of the PAW file, so only its shift is given, from a reference in the same supercell. Our own code aligns each cell with the perfect one by its far atoms' core levels, and takes out the potential of a charged defect's images, as Kumagai and Oba's point charges (Phys. Rev. B 89, 195205) in the crystal's calculated static permittivity. Bader charges are from critic2, with the smooth valence density summed in the whole density's basins, so they can differ from all-electron ones. The warm-ups start from neutral atoms' density, which in a charged cell draws a harmless warning from VASP's mixer (BRMIX).", "definitions": "A positive shift is to a higher binding energy. It's that between two peaks of one sample, with one Fermi level, in the limit of few defects. A defect that moves the Fermi level also moves all the peaks together, which isn't counted. A charged defect's own potential is counted, with no screening by free carriers or by a nearby defect of the other sign. The initial-state part is from the Kohn–Sham core level in the ground state, and the screening part is the rest, which is negative where the electrons screen the hole better than at the reference. The final state is the one that an SCF with a closed shell reached, and there are no satellites, widths or intensities. Few atoms lie beside a dilute defect, so a shift doesn't show that its peak could be seen. A small v is a vacancy.", "lab_check": "This method missed its lab check, whose mark was a mean miss of 25%. On 36 shifts of a host's atom with one or two known bonds changed, r²SCAN's mean miss was 0.63 eV, or 56% of the measured shifts' mean size (59% in HSE06 and 52% in PBEsol). Of the 34 that were measured at 0.3 eV or more, it gave 33 the right sign and 1 almost no shift, but it gave the smaller shift of Si–H in silicon the wrong sign. All are lines of O, C, Si, Ge or As, so no metal's line was checked, and none was measured at a lone defect in a bulk crystal. They are of the same bond at a surface, at an interface or in a film, where its strain, screening and charge differ. Our shift was too large in 13 of the 14 where our defect was charged (mostly O–H), and too small in 15 of the 22 where it was neutral. On 6 shifts between two forms of a guest, mostly in heavily doped or implanted samples, r²SCAN's mean miss was 2.55 eV (89%), with every sign right. Most of that miss is from two shifts in SiO₂ between forms of opposite charge, which it made about 2.5 times too large.", "known_error": "In our tests in r²SCAN, a cell about twice as large moved 35 shifts at 16 charged defects by a mean 0.02 eV (1.5% of their mean size) and at most 0.08, and 12 shifts at 6 neutral ones by a mean 0.04 eV (6%) and at most 0.15, at a deep defect in silicon. A cutoff of 600 eV with harder PAW files for the light elements moved 20 shifts by a mean 0.01 eV (0.7%). Like atoms' core levels in the perfect cells differ by up to 0.04 eV, and mostly by under 0.01, so a shift of under 0.1 eV means little. Searching 47 defects again, with three times the random moves, found a state that was over 0.1 eV lower at 5 of their 154 stable charges (3%), all in oxides.", "lines": [{"line": "Se 3d", "atom": "Se1", "which": "part of the defect itself, on no site of Se's own or sharing one", "neighbours_in_r²SCAN": "3 Se at 2.56 Å", "Bader_charge_in_r²SCAN_e": 0.11, "against": "the line of Se in the perfect crystal", "shift_eV": {"r²SCAN": 0.6, "HSE06": 0.82, "PBEsol": 0.45}, "agreement_between_methods": "The three methods agree on the sign. They span 0.37 eV, or 59% of their mean size.", "parts_in_r²SCAN_eV": {"initial_state": 0.95, "screening": -0.35}, "alignment_and_images_included_in_r²SCAN_eV": 0.02, "reference_sites_in_r²SCAN": [{"neighbours": "4 Zn at 2.45 Å", "Bader_charge_e": -0.8}]}, {"line": "Se 3d", "atom": "Se5", "which": "of the Se at and around the defect, the one with the largest negative initial-state shift, which is on or near a site of its own, 3.3 Å from the nearest part of the defect", "neighbours_in_r²SCAN": "3 Zn at 2.37 to 2.38 Å", "Bader_charge_in_r²SCAN_e": -0.77, "against": "the line of Se in the perfect crystal", "shift_eV": {"r²SCAN": -0.83, "HSE06": -0.85, "PBEsol": -0.78}, "agreement_between_methods": "The three methods agree on the sign. They span 0.07 eV, or 9% of their mean size.", "parts_in_r²SCAN_eV": {"initial_state": -0.89, "screening": 0.06}, "alignment_and_images_included_in_r²SCAN_eV": 0.02, "reference_sites_in_r²SCAN": [{"neighbours": "4 Zn at 2.45 Å", "Bader_charge_e": -0.8}]}, {"line": "Zn 2p", "atom": "Zn18", "which": "of the Zn at and around the defect, the one with the largest initial-state shift, which is on or near a site of its own, 4.7 Å from the nearest part of the defect", "neighbours_in_r²SCAN": "4 Se at 2.37 to 2.49 Å", "Bader_charge_in_r²SCAN_e": 0.79, "against": "the line of Zn in the perfect crystal", "shift_eV": {"r²SCAN": -0.26, "HSE06": -0.26, "PBEsol": -0.23}, "agreement_between_methods": "The three methods agree on the sign. They span 0.03 eV, or 12% of their mean size.", "parts_in_r²SCAN_eV": {"initial_state": -0.25, "screening": -0.01}, "alignment_and_images_included_in_r²SCAN_eV": 0.02, "reference_sites_in_r²SCAN": [{"neighbours": "4 Se at 2.45 Å", "Bader_charge_e": 0.8}]}], "structure_in_r²SCAN": {"shape": "One Se lies 0.87 Å from a 4-fold site of Zn, with 3 Se at 2.56 Å.", "largest_force_eV_per_Å": 0.03, "triplet_above_the_closed_shell_at_this_structure_and_k_point_eV": 1.53, "nearest_and_most_shifted_atoms": {"columns": "atom, x, y and z (Å from the defect's middle), Bader charge (e), and initial-state shift (eV; Se 3d and Zn 2p) from its own site in the perfect crystal, or for one of the defect's own atoms from its reference", "rows": ["Se1 0.000 0.000 0.000 +0.11 +0.95", "Se2 1.084 1.082 2.047 -0.60 +0.38", "Se3 -2.048 1.083 -1.083 -0.60 +0.38", "Se4 1.083 -2.050 -1.082 -0.60 +0.38", "Se5 -1.932 -1.934 1.933 -0.77 -0.89", "Zn6 2.420 2.417 0.473 +0.81 +0.01", "Zn7 -0.474 2.418 -2.419 +0.81 +0.01", "Zn8 2.419 -0.477 -2.419 +0.81 +0.01", "Se9 0.927 3.768 -0.927 -0.80 +0.05", "Se10 0.925 0.923 -3.769 -0.80 +0.05", "Se11 3.769 0.924 -0.927 -0.80 +0.05", "Zn12 -0.562 2.351 3.392 +0.80 +0.10", "Zn13 -3.392 2.352 0.562 +0.80 +0.10", "Zn14 -3.391 -0.563 -2.353 +0.80 +0.10", "Zn15 2.354 -0.564 3.392 +0.80 +0.10", "Zn16 -0.561 -3.394 -2.352 +0.80 +0.10", "Zn17 -3.329 -0.614 3.328 +0.79 -0.25", "Zn18 -3.327 -3.331 0.613 +0.79 -0.25", "Zn19 -0.612 -3.331 3.328 +0.79 -0.25"]}, "primitive_cell_Å": ["2.8333 -2.8333 0.0000", "-2.8333 0.0000 -2.8333", "2.8333 2.8333 0.0000"], "supercell_matrix": [[-3, 0, 3], [-3, 0, -3], [-3, -6, -3]], "nearest_image_Å": 17}, "run_times": ["r²SCAN relaxation in VASP, with core levels and a triplet's single point (216 atoms): 2,233 s on 16 vCPUs (Intel Xeon).", "r²SCAN relaxation of the perfect cell in VASP, with core levels (216 atoms): 1,270 s on 16 vCPUs (AMD EPYC).", "r²SCAN single point in VASP, and its Bader charges in critic2, 2 runs (216 atoms): 962 to 1,472 s each on 16 vCPUs (AMD EPYC).", "r²SCAN single points without a core hole and with each, in VASP, from a semilocal warm-up, 3 runs (216 atoms): 1,303 to 3,222 s each on 16 vCPUs (Intel Xeon).", "HSE06 single point without a core hole, in VASP, from a semilocal warm-up, 2 runs (216 atoms): 6,090 to 7,423 s each on 16 vCPUs (AMD EPYC, Intel Xeon).", "HSE06 single point with a core hole, in VASP, from a semilocal warm-up, 5 runs (216 atoms): 5,641 to 6,619 s each on 16 vCPUs (AMD EPYC, Intel Xeon).", "PBEsol single points without a core hole and with each, in VASP, from a semilocal warm-up, 3 runs (216 atoms): 960 to 1,909 s each on 16 vCPUs (AMD EPYC, Intel Xeon).", "PBEsol single point without a core hole, in VASP, from a semilocal warm-up (216 atoms): 450 s on 16 vCPUs (AMD EPYC)."]}